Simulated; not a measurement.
{"formula": "Ca4Ta6O19", "space_group": "I23", "property": "large polarons", "method": {"name": "r²SCAN, by Fröhlich's model and Feynman's solution of it, from the band masses, the Born charges and the vibrations at Γ", "program": "dft", "known_error": "In our tests on six simple semiconductors and halides, the electrons' coupling lay within 20% of the value that follows from measurements in five (listed by Devreese, arXiv:cond-mat/0004497) and was half of it in CuCl (whose measured phonon we took from memory), and holes, edges of d or f bands and compounds of Pb, Bi or Po weren't tested."}, "notes": ["Spin–orbit coupling is left out. Where an edge is made of the levels of Ta, other than s levels, it can change that carrier's mass severalfold, and the other values change with the mass.", "Masses are in electron masses, at the polar phonons' energy from each band edge, and α is the Fröhlich coupling. The model leaves out short-range forces, which can trap a carrier whatever its α.", "The remaining notes are on the crystal's structure and ground state.", "In a wide-gap oxide of Ti, V, Nb, Ta, Mo or W, the gap in r²SCAN is typically 0 to 15% below the measured edge of absorption, by our tests."], "values": {"electron_frohlich_coupling": 2.55, "electron_polaron_binding_meV": 187, "electron_polaron_mass_m_e": 1.2, "hole_frohlich_coupling": 4.33, "hole_polaron_binding_meV": 326, "hole_polaron_mass_m_e": 9.3, "mean_longitudinal_polar_phonon_meV": 71}, "structure": {"cell": {"a": 9.258}, "sites": [["Ca", "8c", 0.1408, 0.1408, 0.1408], ["Ta", "12e", 0.167, 0.5, 0], ["O", "2a", 0, 0, 0], ["O", "12d", 0.3621, 0, 0], ["O", "24f", 0.0239, 0.2866, 0.3278]], "relaxed_in": "r²SCAN", "starting_structure": "a calculated one from the Alexandria database"}, "ground_state": {"method": "r²SCAN", "program": "dft", "energy_above_hull_meV_per_atom": 117, "magnetic_order": "none"}, "notes_on_the_results": {"notes": ["ε∞ is 4.09 and ε₀ is 36.9, and 1/ε∞ − 1/ε₀, as a mean over directions, is 0.217. The longitudinal polar modes that screen most lie between 36 and 92 meV.", "Electrons, at Γ: the conductivity mass is 0.69, and α uses ⟨√m⟩² = 0.67. Summed over the polar modes, α is 2.55, and with a mean phonon of 71 meV the length √(ħ/2mω) is 9.0 Å. The polaron is bound by 187 meV, and its mass is 1.2.", "Holes, at Γ: the conductivity mass is 3.2, and α uses ⟨√m⟩² = 1.9. Summed over the polar modes, α is 4.33, and with a mean phonon of 71 meV the length √(ħ/2mω) is 5.3 Å. The polaron is bound by 326 meV, and its mass is 9.3. So heavy a carrier, with so short a length, may really be a small polaron, which this model doesn't describe. Many carriers would lie further from the edge than the band was followed, so the conductivity mass and the polaron's mass are rough. Another valley at N, 0.07 eV further from the gap, is left out.", "Each band within 0.12 eV of an edge is calculated out to 0.4 Å⁻¹ from it, and interpolated smoothly between the calculated directions. The conductivity mass is from the carriers' mean squared speed in those bands, by Boltzmann's weights. Their kT is set to two fifths of the phonons' energy, so that a parabolic band's current would be carried at that energy.", "For the coupling and the range of masses, a band is taken as a parabola in each direction, which understates α and the polaron's mass where it flattens further out. Where it doesn't reach the phonons' energy, the parabola is fitted where it comes nearest to that, and is rough. In the coupling, a split-off band counts by its Boltzmann factor at 300 K, or is left out if it's over 0.04 eV away and flat in some direction. A polaron's mass is the conductivity mass times the factor that Feynman's whole solution gives for the ellipsoid that best fits its band."]}, "run_times": {"this_property": ["r²SCAN DFPT Γ-point phonons, permittivity and Born charges with their ground state (29 atoms, 3×3×3 k-mesh, further k-points of its own for the field's response): 67 s on 16 vCPUs (AMD EPYC).", "r²SCAN single point with band energies (29 atoms, 3×3×3 k-mesh, bands at 56 k-points): 17 s on 16 vCPUs (AMD EPYC).", "r²SCAN single point with band energies, 3 runs (29 atoms, 3×3×3 k-mesh, bands at 7 k-points): 14 to 19 s each on 4 vCPUs (AMD EPYC), summing to 49 s.", "Together these used 26 vCPU-minutes."]}}